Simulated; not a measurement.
{"title": "Infrared bands before and after a step. Later ligand exchange, on amorphous HfO₂ with 6.7 OH per nm²: first HfCl₄ binds at O–H and loses Cl as HCl; and in this step the grafted group loses Cl as HCl to another O–H", "sort": "later ligand exchange", "process": "Steps of this sort occur in a precursor's half-cycle of atomic layer deposition. These molecules and this surface are one of many combinations that were calculated for comparison, and need not be a working process.", "equation": "O–H* + O–HfCl₃* → (O)₂HfCl₂* + HCl", "notation": "A star marks what is bound to the surface. The atoms before a grafted atom count the surface's hydrogens that its ligands have taken, and it may be bonded to more.", "surface": "amorphous HfO₂ with 6.7 OH per nm², carrying the product of O–H* + HfCl₄ → O–HfCl₃* + HCl. Its Hf atom is bonded to one O and one OH of the face's own", "molecules": ["HfCl₄, hafnium tetrachloride", "HCl, hydrogen chloride"], "series": [{"series": "on several surfaces: first HfCl₄ binds at X–H and loses Cl as HCl; and in this step the grafted group loses Cl as HCl to another X–H", "what_changes": "the surface", "here": "amorphous HfO₂ with 6.7 OH per nm²"}, {"series": "on amorphous HfO₂ with 6.7 OH per nm²: first MCl₄ binds at O–H and loses Cl as HCl; and in this step the grafted group loses Cl as HCl to another O–H", "what_changes": "the central atom M", "here": "Hf"}, {"series": "on amorphous HfO₂ with 6.7 OH per nm²: first HfL₄ binds at O–H and loses L as HL; and in this step the grafted group loses L as HL to another O–H", "what_changes": "the ligand L", "here": "Cl"}, {"series": "on amorphous HfO₂ with 6.7 OH per nm²: HfCl₄ loses one Cl after another, the first as it arrives from the gas", "what_changes": "the number of ligands already lost", "here": 1}], "method": {"structures": "The slab was cut from a glass that the learned potential PET-MAD-S 1.6 quenched from the melt, and that r²SCAN+rVV10 relaxed to zero stress. Its lower part is held, and carries three split water molecules. That potential placed the water, and annealed the slab, and r²SCAN+rVV10 then chose among several forms. This is one patch of 1.2 nm² of one glass, whose sites differ from each other and from other patches'. A learned potential (or in a few steps a rule) proposed the step's product, and r²SCAN+rVV10 in our DFT code relaxed it and the surface before the step. Lower forms may exist. The periodic cell is 11.05 by 10.82 Å at 92°, with about 10 Å of vacuum along z. For this record each method relaxed all but the 49 held atoms again, in that same cell, by our quasi-Newton optimiser on VASP's forces, to 0.015 eV/Å unless a doubt says otherwise.", "dft": "Plane-wave PAW DFT in VASP 6.6.1, with a cutoff of 520 eV, the Γ point alone, Gaussian smearing of 0.01 eV, a dipole correction, and no spin unless a note says so. A value is r²SCAN+rVV10's unless it names another method.", "vibrations": "Each method's force constants are from central differences of its forces, at ±0.03 Å, or ±0.015 Å for an H on C, N, O, F or another H. Only the atoms whose positions are listed move: the added and the reacting groups, some other groups whose bond to H the step stretches, shortens or turns, and some of the atoms that hold them. The others are held in place, and atoms that a translation of the slab relates share their constants.", "bands": "A band gathers nearby modes with one assignment, and gives their summed intensity and their mean wavenumber, weighted by the intensities of r²SCAN+rVV10's modes. Another method's modes, and those with every moving H replaced by D, are matched by overlap, and left out where that is poor. Modes under 300 cm⁻¹ aren't given, nor the slab's own, nor most that are dark because like groups move out of phase. A band's coupling is the kinetic energy that the held neighbours would have as free masses, as a share of its own. It's stated from 4%, where the band is less sure, and the band is left out from 8%, or from 30% for a ligand's own motion. Some that are given still lie among the slab's own phonons, and would mix with them.", "assignments": "Our code makes the assignments, by each bond's share of the potential energy and the bends' kinetic energies. Shares are rough for bends, and for bonds in a ring or a bridge, so a name with a share under half is unsure too. “On” lists a group's bonded neighbours, and a dash says nothing of a bond's order. Symmetric and antisymmetric compare a bridge's bonds to like atoms, and otherwise the like bonds of the atom that is named first. A skeletal bend changes the directions of the named atom's bonds to heavy atoms. Its share is scaled down above 1100 cm⁻¹, where such motion is mostly recoil. A group is called hydrogen-bonded if its H points towards a C, N, O or F within 2.2 Å, and weakly so within 2.6 Å. Those limits are 2.3 and 2.9 Å for a heavier chalcogen or halogen, and 1.8 and 2.05 Å for a hydride. A force constant is the Cartesian one between the bond's two atoms, along the bond, and not a valence one.", "intensities": "An intensity is the usual double-harmonic one, per mole of cells, for only the named directions of the field. The normal one is from the slope of the whole cell's dipole, so it includes the slab's screening, and is that for a field in the vacuum. That slope is found from the forces in fields of ±0.1 V/Å in PBEsol, and otherwise from the displacements. The in-plane one sums both directions, from PBEsol's Born charges by perturbation theory, with no dipole correction. These are rough on so few k-points, and what their sum misses zero by is taken off the slab's own heavy atoms. ", "anharmonicity": "“With anharmonicity” is an estimate for stretches of H, which takes each bond as a Morse oscillator whose exponent is from DFT's forces at ±0.06 Å, with one exponent for all of a carbon's H. It's rough for hydrogen-bonded groups."}, "known_errors": ["Against 27 measured bands of groups on oxides and nitrides, mostly as powders or films, r²SCAN+rVV10's wavenumbers (with anharmonicity for stretches of H, and otherwise harmonic) are a median 1.5% off, or 27 cm⁻¹, with 11 too high. 25 are within 6%, and the worst is 9% off. Of 24 differences of 20 cm⁻¹ or more between like bands, 19 have the right sign, and their median error is 60%. 2 more measured bands couldn't be matched with a calculated one. 1 hadn't finished, and couldn't turn the verdict. That missed our marks, which were a median of 2.5%, nine in ten within 6%, four signs in five, and differences to 50%.", "Intensities weren't checked on surfaces. In 21 measured bands of 8 small gases, r²SCAN+rVV10's are a median 18% off, and lie between 0.7 and 1.6 times the measured ones, which are themselves unsure by 10 to 20%.", "The former's intensities of over 10 km/mol changed by a median of under 1% (at most 87%).", "The former's intensities of over 10 km/mol changed by a median 3% (at most 25%).", "Wavenumbers are unscaled, and are for this one structure at rest, with its periodic images moving in phase. Overtones, Fermi resonances, line widths, temperature, other conformers and sites, and coupling to groups that are held are all left out."], "before_the_step": {"moving_atoms": "Hf₃H₆O₇Cl₃", "modes_given": "23 of 57", "bands": [{"assignment": "O–H stretch of OH on two Hf", "at": "O82", "modes": 1, "harmonic_per_cm": {"r²SCAN+rVV10": 3806, "rev-vdW-DF2": 3677, "PBEsol": 3707}, "with_anharmonicity_per_cm": 3620, "harmonic_with_D_per_cm": 2770, "bond_Å": {"r²SCAN+rVV10": 0.962, "rev-vdW-DF2": 0.973, "PBEsol": 0.972}, "force_constant_eV_per_Å2": 49.5}, {"assignment": "O–H stretch of OH on two Hf", "at": "O97", "modes": 1, "harmonic_per_cm": {"r²SCAN+rVV10": 3753, "rev-vdW-DF2": 3626, "PBEsol": 3632}, "with_anharmonicity_per_cm": 3566, "harmonic_with_D_per_cm": 2730, "bond_Å": {"r²SCAN+rVV10": 0.965, "rev-vdW-DF2": 0.976, "PBEsol": 0.977}, "force_constant_eV_per_Å2": 47.8}, {"assignment": "O–H stretch of weakly hydrogen-bonded OH on two Hf", "at": "O94 O100", "modes": 2, "harmonic_per_cm": {"r²SCAN+rVV10": 3738, "rev-vdW-DF2": 3614, "PBEsol": 3622}, "range_per_cm": [3732, 3750], "by_field_per_cm": {"normal": 3749, "in_plane": 3737}, "with_anharmonicity_per_cm": 3544, "harmonic_with_D_per_cm": 2720, "bond_Å": {"r²SCAN+rVV10": 0.965, "rev-vdW-DF2": 0.975, "PBEsol": 0.976}, "force_constant_eV_per_Å2": 47.8, "hydrogen_bond": "2.57 Å from H to Cl or O"}, {"assignment": "O–H stretch of weakly hydrogen-bonded OH on two Hf", "at": "O77", "modes": 1, "harmonic_per_cm": {"r²SCAN+rVV10": 3674, "rev-vdW-DF2": 3527, "PBEsol": 3469}, "with_anharmonicity_per_cm": 3469, "harmonic_with_D_per_cm": 2676, "bond_Å": {"r²SCAN+rVV10": 0.968, "rev-vdW-DF2": 0.979, "PBEsol": 0.984}, "force_constant_eV_per_Å2": 46.4, "hydrogen_bond": "2.56 Å from H to Cl"}, {"assignment": "O–H stretch of hydrogen-bonded OH on two Hf", "at": "O70", "modes": 1, "harmonic_per_cm": {"r²SCAN+rVV10": 2540, "rev-vdW-DF2": 2468, "PBEsol": 2242}, "harmonic_with_D_per_cm": 1857, "bond_Å": {"r²SCAN+rVV10": 1.028, "rev-vdW-DF2": 1.039, "PBEsol": 1.057}, "force_constant_eV_per_Å2": 22.9, "hydrogen_bond": "1.45 Å from H to O"}, {"assignment": "bend of OH on two Hf", "at": "O70", "modes": 1, "harmonic_per_cm": {"r²SCAN+rVV10": 1320, "rev-vdW-DF2": 1282, "PBEsol": 1299}, "harmonic_with_D_per_cm": 955}, {"assignment": "bend of OH on two Hf", "at": "O70", "modes": 1, "harmonic_per_cm": {"r²SCAN+rVV10": 926, "rev-vdW-DF2": 905, "PBEsol": 958}, "harmonic_with_D_per_cm": 668, "normal_intensity_km_per_mol": {"r²SCAN+rVV10": 0.1, "rev-vdW-DF2": 0.2, "PBEsol": 0.3}}, {"assignment": "bend of OH on two Hf", "at": "O100", "modes": 1, "harmonic_per_cm": {"r²SCAN+rVV10": 882, "rev-vdW-DF2": 863, "PBEsol": 868}, "harmonic_with_D_per_cm": 681}, {"assignment": "bend of OH on two Hf", "at": "O77 O82 O94 O97", "share_percent": 74, "mixed_with": "antisymmetric Hf–O stretch of O on two Hf (19%)", "modes": 5, "harmonic_per_cm": {"r²SCAN+rVV10": 804, "rev-vdW-DF2": 787, "PBEsol": 787}, "range_per_cm": [793, 836], "by_field_per_cm": {"normal": 812, "in_plane": 803}}, {"assignment": "bend of OH on two Hf", "at": "O77 O97", "share_percent": 72, "mixed_with": "antisymmetric Hf–O stretch of OH on two Hf (25%)", "modes": 3, "harmonic_per_cm": {"r²SCAN+rVV10": 620, "rev-vdW-DF2": 606, "PBEsol": 608}, "range_per_cm": [606, 628], "by_field_per_cm": {"normal": 627, "in_plane": 619}}, {"assignment": "Hf–O stretch of OH on two Hf", "at": "O94", "share_percent": 72, "coupling_percent": 6, "modes": 1, "harmonic_per_cm": {"r²SCAN+rVV10": 542, "rev-vdW-DF2": 526, "PBEsol": 534}, "harmonic_with_D_per_cm": 501, "bond_Å": {"r²SCAN+rVV10": 2.1, "rev-vdW-DF2": 2.112, "PBEsol": 2.098}, "force_constant_eV_per_Å2": 8.5}, {"assignment": "antisymmetric Hf–O stretch of OH on two Hf", "at": "O100", "share_percent": 75, "modes": 1, "harmonic_per_cm": {"r²SCAN+rVV10": 515, "rev-vdW-DF2": 500, "PBEsol": 513}, "bond_Å": {"r²SCAN+rVV10": 2.122, "rev-vdW-DF2": 2.134, "PBEsol": 2.116}, "force_constant_eV_per_Å2": 8.2}, {"assignment": "bend of OH on two Hf", "at": "O94", "share_percent": 54, "mixed_with": "Hf–O stretch of OH on two Hf (19%)", "modes": 1, "harmonic_per_cm": {"r²SCAN+rVV10": 492, "rev-vdW-DF2": 477, "PBEsol": 481}}, {"assignment": "Hf–O stretch of O on two Hf", "at": "O103", "share_percent": 33, "mixed_with": "Hf–O stretch of OH on two Hf (32%)", "coupling_percent": 5, "modes": 1, "harmonic_per_cm": {"r²SCAN+rVV10": 442, "rev-vdW-DF2": 428, "PBEsol": 438}, "harmonic_with_D_per_cm": 438, "bond_Å": {"r²SCAN+rVV10": 2.008, "rev-vdW-DF2": 2.017, "PBEsol": 2.011}, "force_constant_eV_per_Å2": 12.3}, {"assignment": "Hf–Cl stretch of Cl on Hf", "at": "Cl106", "share_percent": 39, "mixed_with": "antisymmetric Hf–O stretch of OH on two Hf (23%); Hf–O stretch of OH on two Hf (16%)", "coupling_percent": 8, "modes": 2, "harmonic_per_cm": {"r²SCAN+rVV10": 371, "rev-vdW-DF2": 362, "PBEsol": 367}, "range_per_cm": [367, 373], "harmonic_with_D_per_cm": 355, "bond_Å": {"r²SCAN+rVV10": 2.351, "rev-vdW-DF2": 2.358, "PBEsol": 2.345}, "force_constant_eV_per_Å2": 13.4}], "strongest_left_out_for_their_coupling": ["antisymmetric Hf–O stretch of OH on two Hf", "bend of OH on two Hf", "symmetric Hf–O stretch of OH on two Hf", "Hf–O stretch of OH on two Hf", "symmetric Hf–O stretch of O on two Hf"]}, "after_the_step": {"moving_atoms": "Hf₄H₅O₇Cl₂", "modes_given": "22 of 54", "bands": [{"assignment": "O–H stretch of OH on two Hf", "at": "O82 O97", "modes": 2, "harmonic_per_cm": {"r²SCAN+rVV10": 3783, "rev-vdW-DF2": 3653, "PBEsol": 3681}, "range_per_cm": [3774, 3793], "with_anharmonicity_per_cm": 3597, "harmonic_with_D_per_cm": 2753, "bond_Å": {"r²SCAN+rVV10": 0.964, "rev-vdW-DF2": 0.974, "PBEsol": 0.974}, "force_constant_eV_per_Å2": 48.8}, {"assignment": "O–H stretch of hydrogen-bonded OH on two Hf", "at": "O94", "modes": 1, "harmonic_per_cm": {"r²SCAN+rVV10": 3660, "rev-vdW-DF2": 3501, "PBEsol": 3441}, "with_anharmonicity_per_cm": 3462, "harmonic_with_D_per_cm": 2663, "normal_intensity_km_per_mol": {"r²SCAN+rVV10": 0.1, "rev-vdW-DF2": 29, "PBEsol": 2.7}, "bond_Å": {"r²SCAN+rVV10": 0.97, "rev-vdW-DF2": 0.982, "PBEsol": 0.987}, "force_constant_eV_per_Å2": 45.5, "hydrogen_bond": "2.18 Å from H to O"}, {"assignment": "O–H stretch of weakly hydrogen-bonded OH on two Hf", "at": "O77", "modes": 1, "harmonic_per_cm": {"r²SCAN+rVV10": 3638, "rev-vdW-DF2": 3497, "PBEsol": 3450}, "with_anharmonicity_per_cm": 3434, "harmonic_with_D_per_cm": 2648, "bond_Å": {"r²SCAN+rVV10": 0.971, "rev-vdW-DF2": 0.982, "PBEsol": 0.986}, "force_constant_eV_per_Å2": 45.1, "hydrogen_bond": "2.56 Å from H to Cl"}, {"assignment": "O–H stretch of hydrogen-bonded OH on two Hf", "at": "O100", "modes": 1, "harmonic_per_cm": {"r²SCAN+rVV10": 3561, "rev-vdW-DF2": 3405, "PBEsol": 3389}, "with_anharmonicity_per_cm": 3341, "harmonic_with_D_per_cm": 2594, "bond_Å": {"r²SCAN+rVV10": 0.974, "rev-vdW-DF2": 0.986, "PBEsol": 0.988}, "force_constant_eV_per_Å2": 43.7, "hydrogen_bond": "2.02 Å from H to O"}, {"assignment": "bend of OH on two Hf", "at": "O94", "modes": 1, "harmonic_per_cm": {"r²SCAN+rVV10": 925, "rev-vdW-DF2": 928, "PBEsol": 934}, "harmonic_with_D_per_cm": 708}, {"assignment": "bend of OH on two Hf", "at": "O100", "modes": 1, "harmonic_per_cm": {"r²SCAN+rVV10": 878, "rev-vdW-DF2": 884, "PBEsol": 875}, "harmonic_with_D_per_cm": 643, "normal_intensity_km_per_mol": {"r²SCAN+rVV10": 1.9, "rev-vdW-DF2": 1.7, "PBEsol": 1.4}}, {"assignment": "bend of OH on two Hf", "at": "O77 O82", "modes": 2, "harmonic_per_cm": {"r²SCAN+rVV10": 795, "rev-vdW-DF2": 779, "PBEsol": 788}, "range_per_cm": [793, 800], "by_field_per_cm": {"normal": 800, "in_plane": 795}, "harmonic_with_D_per_cm": 599}, {"assignment": "bend of OH on two Hf", "at": "O97", "modes": 1, "harmonic_per_cm": {"r²SCAN+rVV10": 755, "rev-vdW-DF2": 740, "PBEsol": 728}}, {"assignment": "antisymmetric Hf–O stretch of O on three Hf", "at": "O70", "share_percent": 43, "mixed_with": "skeletal bend at Hf on two Cl and four O (31%); Hf–O stretch of O on two Hf (18%)", "modes": 1, "harmonic_per_cm": {"r²SCAN+rVV10": 742, "rev-vdW-DF2": 719, "PBEsol": 721}, "harmonic_with_D_per_cm": 743, "normal_intensity_km_per_mol": {"r²SCAN+rVV10": 0.2, "rev-vdW-DF2": 0.0, "PBEsol": 0.3}, "bond_Å": {"r²SCAN+rVV10": 2.025, "rev-vdW-DF2": 2.036, "PBEsol": 2.032}, "force_constant_eV_per_Å2": 9.5}, {"assignment": "antisymmetric Hf–O stretch of O on two Hf", "at": "O103", "share_percent": 63, "mixed_with": "antisymmetric Hf–O stretch of OH on two Hf (16%)", "modes": 1, "harmonic_per_cm": {"r²SCAN+rVV10": 659, "rev-vdW-DF2": 646, "PBEsol": 638}, "bond_Å": {"r²SCAN+rVV10": 1.947, "rev-vdW-DF2": 1.958, "PBEsol": 1.952}, "force_constant_eV_per_Å2": 17.6}, {"assignment": "symmetric Hf–O stretch of O on two Hf", "at": "O103", "share_percent": 70, "modes": 1, "harmonic_per_cm": {"r²SCAN+rVV10": 610, "rev-vdW-DF2": 598, "PBEsol": 598}, "harmonic_with_D_per_cm": 616, "bond_Å": {"r²SCAN+rVV10": 1.963, "rev-vdW-DF2": 1.969, "PBEsol": 1.961}, "force_constant_eV_per_Å2": 16.0}, {"assignment": "bend of OH on two Hf", "at": "O77 O82 O94 O97 O100", "share_percent": 75, "mixed_with": "Hf–O stretch of OH on two Hf (11%)", "modes": 5, "harmonic_per_cm": {"r²SCAN+rVV10": 587, "rev-vdW-DF2": 584, "PBEsol": 592}, "range_per_cm": [526, 625], "by_field_per_cm": {"normal": 610, "in_plane": 583}, "harmonic_with_D_per_cm": 467}, {"assignment": "antisymmetric Hf–O stretch of OH on two Hf", "at": "O94", "share_percent": 30, "mixed_with": "bend of OH on two Hf (24%); symmetric Hf–O stretch of OH on two Hf (16%)", "coupling_percent": 6, "modes": 2, "harmonic_per_cm": {"r²SCAN+rVV10": 517, "rev-vdW-DF2": 507, "PBEsol": 516}, "range_per_cm": [491, 524], "bond_Å": {"r²SCAN+rVV10": 2.118, "rev-vdW-DF2": 2.127, "PBEsol": 2.117}, "force_constant_eV_per_Å2": 6.7}, {"assignment": "skeletal bend at Hf on six O", "at": "Hf55", "share_percent": 24, "mixed_with": "skeletal bend at Hf on Cl and six O (20%); antisymmetric Hf–O stretch of OH on two Hf (16%)", "coupling_percent": 6, "modes": 1, "harmonic_per_cm": {"r²SCAN+rVV10": 396, "rev-vdW-DF2": 383, "PBEsol": 390}, "harmonic_with_D_per_cm": 386, "normal_intensity_km_per_mol": {"r²SCAN+rVV10": 1.6, "rev-vdW-DF2": 1.9, "PBEsol": 2.2}}, {"assignment": "Hf–Cl stretch of Cl on Hf", "at": "Cl106", "share_percent": 75, "coupling_percent": 6, "modes": 1, "harmonic_per_cm": {"r²SCAN+rVV10": 314, "rev-vdW-DF2": 306, "PBEsol": 309}, "harmonic_with_D_per_cm": 309, "bond_Å": {"r²SCAN+rVV10": 2.421, "rev-vdW-DF2": 2.426, "PBEsol": 2.42}, "force_constant_eV_per_Å2": 9.0}], "strongest_left_out_for_their_coupling": ["antisymmetric Hf–O stretch of OH on two Hf", "symmetric Hf–O stretch of OH on two Hf", "Hf–O stretch of OH on two Hf"]}, "difference_spectrum": {"about": "r²SCAN+rVV10's harmonic spectrum of the moving groups alone, after the step less before, for a field along the normal, with Gaussian lines 20 cm⁻¹ wide at half height. A band that only shifts makes a loss beside a gain, though one of the two can be too low or too weak to be listed. Gases aren't included. Nor are any groups that were held, whose intensities can change by as much or more, as an adsorbate screens or turns them.", "peaks": [{"per_cm": 3808, "mostly": "O–H stretch of OH on two Hf"}, {"per_cm": 3780, "mostly": "O–H stretch of OH on two Hf"}, {"per_cm": 3750, "mostly": "O–H stretch of weakly hydrogen-bonded OH on two Hf"}, {"per_cm": 3674, "mostly": "O–H stretch of weakly hydrogen-bonded OH on two Hf"}, {"per_cm": 3638, "mostly": "O–H stretch of weakly hydrogen-bonded OH on two Hf"}, {"per_cm": 3561, "mostly": "O–H stretch of hydrogen-bonded OH on two Hf"}, {"per_cm": 2540, "mostly": "O–H stretch of hydrogen-bonded OH on two Hf"}, {"per_cm": 1320, "mostly": "bend of OH on two Hf"}], "held_groups": "By PBEsol's forces in fields of ±0.1 V/Å, and with each bond as a local mode, the held bonds' stretches' summed normal intensity goes from 33 to 46 km/mol for 1 O–H."}, "run_times": ["r²SCAN+rVV10 relaxation in VASP, after a rough warm-up in PBEsol, 2 runs (106 to 108 atoms): 1,863 to 2,229 s each on 32 vCPUs (AMD EPYC).", "r²SCAN+rVV10 force constants and dipole derivatives by finite differences in VASP, after a rough warm-up in PBEsol, 16 runs (106 to 108 atoms): 1,839 to 8,986 s each on 32 vCPUs (AMD EPYC, Intel Xeon).", "rev-vdW-DF2 relaxation in VASP, after a rough warm-up in PBEsol, 2 runs (106 to 108 atoms): 2,200 to 3,586 s each on 16 vCPUs (AMD EPYC, Intel Xeon).", "rev-vdW-DF2 force constants and dipole derivatives by finite differences in VASP, after a rough warm-up in PBEsol, 14 runs (106 to 108 atoms): 1,876 to 10,611 s each on 16 vCPUs (AMD EPYC, Intel Xeon).", "PBEsol relaxation in VASP, after a rough warm-up in PBEsol, 2 runs (106 to 108 atoms): 1,324 to 1,601 s each on 16 vCPUs (AMD EPYC, Intel Xeon).", "PBEsol force constants and dipole derivatives by finite differences in VASP, after a rough warm-up in PBEsol, 14 runs (106 to 108 atoms): 1,193 to 8,205 s each on 16 vCPUs (AMD EPYC, Intel Xeon).", "PBEsol Born charges by perturbation theory in VASP, after a rough warm-up in PBEsol, 2 runs (106 to 108 atoms): 6,234 to 6,307 s each on 16 vCPUs (AMD EPYC, Intel Xeon).", "PBEsol forces in two fields along the normal in VASP, after a rough warm-up in PBEsol, 2 runs (106 to 108 atoms): 630 to 714 s each on 16 vCPUs (AMD EPYC, Intel Xeon)."]}